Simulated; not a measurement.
{"formula": "La2Mg2Ru", "space_group": "C2/c", "property": "Bader charges", "method": {"name": "r²SCAN, with Bader's analysis of the density", "program": "our DFT code", "known_error": "In our tests on over 100 crystals, our DFT code's and VASP's mean charges of an element differed by 0.01 e in the median, and by about 0.3 e at most, in perchlorates, where our DFT code's match a calculation with all the electrons."}, "notes": ["A Bader charge is not an oxidation state: in a salt it's usually smaller, and in an alloy it also counts how the atoms share the space.", "Our own script averages the atoms' charges, and gives any maximum of the density on a bond between two like atoms of a non-metal or metalloid to those atoms.", "Electrons between the atoms, as in an electride, count as an atom's unless the density has a maximum there."], "structure": {"cell": {"a": 12.389, "b": 6.742, "c": 6.836, "beta": 111.35}, "sites": [["La", "8f", 0.1454, 0.0932, 0.0988], ["Mg", "8f", 0.0988, 0.4065, 0.471], ["Ru", "4e", 0, 0.7614, 0.25]], "relaxed_in": "r²SCAN", "starting_structure": "a calculated one from the Alexandria database"}, "values": {"mean_charges_e": {"La": 0.82, "Mg": 0.67, "Ru": -2.98}, "mean_basin_volumes_Å3": {"La": 29.0, "Mg": 16.7, "Ru": 41.6}}, "ground_state": {"method": "r²SCAN", "program": "our DFT code", "energy_above_hull_meV_per_atom": 64, "magnetic_order": "none"}, "run_times": {"this_property": ["Our DFT code, r²SCAN single point with Bader charges (10 atoms, 360 k-points): 18 s on 16 vCPUs (AMD EPYC)."]}}